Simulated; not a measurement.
{"material": "amorphous Mg₀.₉Al₀.₁O₁.₀₅ on monolayer MoS₂", "family": "amorphous insulators on monolayer channels", "design": {"channel": "MoS2", "host": "Mg", "guest": "Al", "share": 0.1, "nitrogen": 0}, "what": "one periodic stack of amorphous Mg₀.₉Al₀.₁O₁.₀₅ and monolayer MoS₂, with two interfaces", "formula": "Al8Mg67Mo12H8O83S24", "method": "A stack is periodic, with one perfect trigonal prismatic sheet of 12 formula units between the two faces of a film of the insulator. The film was melted and quenched alone by the learned potential PET-MAD, with every mass set to 25 u, and four hydrogens on each face, which extra anions balance (two H₂O in an oxide). Restraints kept it within 21 Å, the anions apart, and each hydrogen on an anion near its face. That potential, with D3's dispersion, laid the sheet on the film and set the stack's height. Then r²SCAN+rVV10 relaxed its atoms for up to about eight steps at Γ, and r²SCAN at one other k-point lined up the sheet and the film's middle by the potentials at their atoms. The insulator's edges are medians over 6 cells of the glass alone, which PET-MAD quenched and r²SCAN relaxed. They are from PBE0 with 1/ε∞ of exact exchange, in one snapshot of PET-MAD's zero-point and 300 K vibrations. The sheet is cut from the 2H crystal, as r²SCAN+rVV10 relaxes that. Its edges are the free sheet's in HSE06, each moved as spin–orbit coupling moves r²SCAN's. The code is our DFT code, but for the crystal, the spin–orbit shifts and the glass's ε∞, which are VASP's.", "check_against_measurements": {"summary": "This method failed its check, against 20 barriers for holes by photoemission on MoS₂ and WS₂ of one or more layers. A change of insulator was 1.31 eV off (root mean square), where 0.5 was allowed and predicting no change gives 1.28. The values were 1.0 eV off, and the worst, one each of TiO₂ and ZnO, 2.5 eV. Three changes of channel on silica were 0.95 eV off, against 0.57. Six conduction edges by internal photoemission were from 0.4 eV too low to 1.4 eV too high. These figures are from before hydrogen was tethered to the anions in the melt. The channel's gap, which the barrier for electrons subtracts, is unchecked, as are the density, the permittivity and the bonds.", "properties": {}}, "caveats": ["The barriers rest on the dipoles of the film's faces, which the potential and the assumed amount of hydrogen set, and the standard errors leave that out. The potential feels no long-range field, and nothing keeps a film unpolarised. So a stack's barriers are for the film's middle, between faces whose own can differ by 2 eV. An insulator that is grown on a sheet may meet it quite differently, and its screening of the sheet's gap isn't included.", "A stack has a gap if r²SCAN gives it over 0.3 eV at its one k-point. The others are averaged in, and the mean is unsound if they are the majority.", "By our own rule, a cell is partly crystallised if its cations' strongest Bragg peak is over half a perfect crystal's. Glassy ones have 0.15 to 0.4 of it, and some lie between.", "The hybrid's gaps of these glasses can miss those of real films by about 2 eV either way. Silica's is 9.9 eV against a measured 8.9 (Afanas'ev and Stesmans, 2000).", "The quick quench leaves defects in some films, such as molecules of water, or silicon with under four anions."], "this_stack": {"electron_barrier_ev": 2.691, "hole_barrier_ev": 0.948, "r2scan_gap_at_one_k_point_ev": 0.55}, "mean_of_all_stacks": {"electron_barrier_ev": 2.899, "hole_barrier_ev": 0.736, "percent_with_a_gap": 100.0}, "partly_crystallised": false, "strongest_bragg_peak_of_the_cations": 0.233, "closest_pair_across_without_hydrogen": {"atoms": "S–Mg", "angstrom": 2.68}, "hydrogens_on_no_anion": 0, "oxygens_with_two_or_more_hydrogens": 0, "quench_ps": 15.3, "structure_from_learned_potential": {"lattice_angstrom": [[11.0, 0.0, 0.0], [-5.5, 9.526, 0.0], [0.0, 0.0, 26.938]], "sites_fractional": [["Mo", 0.1665, 0.6576, 0.0589], ["S", 0.8349, 0.3234, 0.0013], ["S", 0.8344, 0.3245, 0.1163], ["Mo", 0.3344, 0.991, 0.058], ["S", 0.0007, 0.6566, 0.0004], ["S", 0.0009, 0.6581, 0.1162], ["Mo", 0.1685, 0.1574, 0.0585], ["S", 0.8348, 0.8248, 0.0002], ["S", 0.8331, 0.8184, 0.1143], ["Mo", 0.3347, 0.4907, 0.0586], ["S", 0.0007, 0.1575, 0.0014], ["S", 0.0033, 0.1584, 0.1164], ["Mo", 0.4996, 0.8235, 0.0582], ["S", 0.1666, 0.4916, 0.002], ["S", 0.1684, 0.4922, 0.1168], ["Mo", 0.5005, 0.3244, 0.0588], ["S", 0.1677, 0.9913, 0.0002], ["S", 0.1674, 0.9896, 0.1154], ["Mo", 0.6659, 0.6563, 0.0572], ["S", 0.3346, 0.3238, 0.0009], ["S", 0.3343, 0.3241, 0.1165], ["Mo", 0.834, 0.9902, 0.0591], ["S", 0.4995, 0.6575, 0.0], ["S", 0.5019, 0.6584, 0.1156], ["Mo", 0.6671, 0.1585, 0.0589], ["S", 0.3315, 0.822, 0.0008], ["S", 0.334, 0.8246, 0.1161], ["Mo", 0.8341, 0.4909, 0.0585], ["S", 0.5021, 0.16, 0.0011], ["S", 0.5001, 0.158, 0.1164], ["Mo", 0.0016, 0.8229, 0.0577], ["S", 0.6665, 0.4898, 0.0005], ["S", 0.6667, 0.4923, 0.1158], ["Mo", 0.0012, 0.3243, 0.0593], ["S", 0.6677, 0.9921, 0.0017], ["S", 0.6652, 0.9907, 0.116], ["Mg", 0.2178, 0.9436, 0.3649], ["Mg", 0.2567, 0.1251, 0.716], ["O", 0.8578, 0.955, 0.3204], ["Mg", 0.7524, 0.2298, 0.2582], ["Mg", 0.7431, 0.9084, 0.3789], ["O", 0.2571, 0.342, 0.5274], ["O", 0.9019, 0.7092, 0.2505], ["Mg", 0.0807, 0.3753, 0.2736], ["O", 0.6224, 0.6403, 0.6077], ["O", 0.3071, 0.6612, 0.7488], ["Mg", 0.5326, 0.7628, 0.4966], ["Mg", 0.2986, 0.0329, 0.6172], ["O", 0.3318, 0.5873, 0.3418], ["O", 0.5059, 0.116, 0.6113], ["O", 0.8247, 0.7934, 0.7083], ["Mg", 0.3994, 0.5435, 0.7806], ["Mg", 0.7283, 0.9978, 0.825], ["Al", 0.2667, 0.4047, 0.3594], ["Mg", 0.4467, 0.744, 0.3916], ["O", 0.4452, 0.2083, 0.7499], ["Mg", 0.8463, 0.0246, 0.5725], ["O", 0.9095, 0.0432, 0.4194], ["Al", 0.3879, 0.777, 0.6972], ["Mg", 0.8536, 0.6592, 0.7499], ["O", 0.2082, 0.1173, 0.3456], ["O", 0.7664, 0.3267, 0.3218], ["Mg", 0.1976, 0.6667, 0.4366], ["Mg", 0.1288, 0.1365, 0.5572], ["O", 0.2308, 0.3726, 0.8011], ["O", 0.6829, 0.998, 0.6083], ["O", 0.9961, 0.5305, 0.4162], ["Mg", 0.363, 0.2237, 0.3976], ["Mg", 0.0246, 0.1035, 0.352], ["Mg", 0.9347, 0.6351, 0.4834], ["Mg", 0.8585, 0.5229, 0.2811], ["O", 0.0818, 0.3132, 0.3466], ["O", 0.1816, 0.8929, 0.5676], ["O", 0.262, 0.3353, 0.4204], ["Al", 0.0004, 0.8107, 0.5848], ["O", 0.9997, 0.4576, 0.8108], ["Mg", 0.1821, 0.9415, 0.49], ["O", 0.911, 0.2096, 0.248], ["O", 0.7683, 0.5052, 0.7028], ["O", 0.1846, 0.3671, 0.8984], ["O", 0.045, 0.5312, 0.3006], ["Mg", 0.1594, 0.5357, 0.6389], ["O", 0.7678, 0.368, 0.6185], ["O", 0.806, 0.2466, 0.4119], ["Mg", 0.8525, 0.2676, 0.7866], ["O", 0.0912, 0.7472, 0.8604], ["Mg", 0.3259, 0.35, 0.8617], ["O", 0.062, 0.0261, 0.4988], ["O", 0.4547, 0.2036, 0.2583], ["O", 0.2958, 0.0418, 0.4358], ["Mg", 0.0314, 0.1365, 0.2275], ["Mg", 0.086, 0.1841, 0.7767], ["Mg", 0.8269, 0.7585, 0.3131], ["Al", 0.1143, 0.7756, 0.6815], ["Mg", 0.1337, 0.8624, 0.802], ["Mg", 0.2281, 0.6965, 0.3211], ["O", 0.9737, 0.7071, 0.6394], ["Mg", 0.3829, 0.368, 0.5834], ["Mg", 0.614, 0.3594, 0.3517], ["O", 0.1374, 0.7442, 0.4881], ["O", 0.0102, 0.4607, 0.6897], ["O", 0.6808, 0.8942, 0.8885], ["Al", 0.3556, 0.1268, 0.8069], ["Mg", 0.1412, 0.2569, 0.6443], ["O", 0.2567, 0.1814, 0.6112], ["O", 0.2687, 0.8761, 0.2918], ["Mg", 0.0848, 0.1975, 0.4556], ["O", 0.8753, 0.6643, 0.5498], ["Mg", 0.5205, 0.5982, 0.3179], ["O", 0.7293, 0.231, 0.7122], ["Mg", 0.744, 0.0768, 0.4566], ["O", 0.7839, 0.5759, 0.8113], ["O", 0.4412, 0.8053, 0.5549], ["Mg", 0.643, 0.7625, 0.7325], ["Mg", 0.2847, 0.8293, 0.8821], ["O", 0.6252, 0.0415, 0.2881], ["O", 0.566, 0.3753, 0.4251], ["Mg", 0.5637, 0.1175, 0.7553], ["O", 0.5136, 0.7428, 0.6739], ["Mg", 0.2989, 0.2288, 0.2837], ["Al", 0.9078, 0.3745, 0.4549], ["O", 0.8256, 0.4284, 0.4993], ["Mg", 0.4083, 0.8215, 0.7955], ["O", 0.6512, 0.7301, 0.2694], ["Mg", 0.5683, 0.3969, 0.7202], ["O", 0.4435, 0.2514, 0.8537], ["Mg", 0.6253, 0.0754, 0.661], ["Mg", 0.1706, 0.4845, 0.847], ["Mg", 0.6711, 0.1376, 0.3566], ["Mg", 0.6489, 0.586, 0.423], ["O", 0.2828, 0.4536, 0.6331], ["Mg", 0.8978, 0.4925, 0.5684], ["Mg", 0.4479, 0.0426, 0.2925], ["O", 0.3469, 0.9607, 0.8113], ["Mg", 0.5704, 0.7919, 0.6053], ["Mg", 0.0979, 0.5645, 0.7512], ["O", 0.2425, 0.7365, 0.6591], ["Mg", 0.3648, 0.4722, 0.4729], ["Mg", 0.925, 0.5632, 0.8491], ["Mg", 0.8802, 0.8974, 0.4689], ["O", 0.4654, 0.9945, 0.9047], ["Mg", 0.9481, 0.3877, 0.356], ["O", 0.5829, 0.1044, 0.49], ["O", 0.0621, 0.728, 0.7443], ["O", 0.3342, 0.6917, 0.8549], ["Mg", 0.7722, 0.6488, 0.6534], ["O", 0.8991, 0.1231, 0.7935], ["O", 0.3582, 0.6484, 0.457], ["O", 0.1362, 0.0304, 0.2366], ["O", 0.0108, 0.2078, 0.5879], ["Mg", 0.4528, 0.0095, 0.423], ["O", 0.7455, 0.3876, 0.2265], ["O", 0.8403, 0.9509, 0.2083], ["O", 0.6081, 0.7089, 0.3811], ["Al", 0.8299, 0.394, 0.6812], ["O", 0.4903, 0.1368, 0.3618], ["O", 0.7317, 0.3929, 0.8895], ["Al", 0.5849, 0.3032, 0.6081], ["O", 0.4163, 0.3932, 0.3348], ["Mg", 0.7751, 0.7473, 0.2156], ["O", 0.0011, 0.3066, 0.4839], ["O", 0.1805, 0.9557, 0.6778], ["O", 0.7366, 0.9294, 0.5078], ["Mg", 0.666, 0.5811, 0.5442], ["O", 0.9481, 0.9312, 0.6026], ["O", 0.3006, 0.8087, 0.3871], ["O", 0.6029, 0.9569, 0.4035], ["O", 0.5601, 0.3674, 0.551], ["O", 0.4841, 0.9528, 0.7146], ["O", 0.1805, 0.0654, 0.7897], ["Mg", 0.47, 0.543, 0.6624], ["Mg", 0.5599, 0.0161, 0.5554], ["Mg", 0.7321, 0.9509, 0.2692], ["Mg", 0.6206, 0.465, 0.8489], ["Mg", 0.1023, 0.3752, 0.5456], ["O", 0.5107, 0.3733, 0.6497], ["Mg", 0.0904, 0.8532, 0.2722], ["Mg", 0.2345, 0.7365, 0.549], ["O", 0.2, 0.3084, 0.2498], ["O", 0.5841, 0.8151, 0.7941], ["O", 0.8532, 0.7151, 0.4414], ["O", 0.5663, 0.6025, 0.4901], ["Mg", 0.5273, 0.7183, 0.8639], ["Mg", 0.9836, 0.9589, 0.6761], ["O", 0.0954, 0.5401, 0.5718], ["O", 0.7524, 0.5643, 0.3421], ["Mg", 0.582, 0.1831, 0.8754], ["Mg", 0.9226, 0.6521, 0.3833], ["O", 0.0229, 0.8123, 0.3434], ["O", 0.4903, 0.5331, 0.8484], ["O", 0.5302, 0.549, 0.7317], ["Mg", 0.6116, 0.3012, 0.4851], ["O", 0.664, 0.146, 0.8172], ["O", 0.0963, 0.1508, 0.7043], ["H", 0.7701, 0.4178, 0.1929], ["H", 0.5321, 0.2733, 0.2391], ["H", 0.2084, 0.0528, 0.2123], ["H", 0.8082, 0.978, 0.1795], ["H", 0.7414, 0.4091, 0.9248], ["H", 0.1742, 0.3732, 0.9333], ["H", 0.7364, 0.9142, 0.9178], ["H", 0.5231, 0.9646, 0.9217]]}, "structure_after_r2scan": {"lattice_angstrom": [[11.0, 0.0, 0.0], [-5.5, 9.526, 0.0], [0.0, 0.0, 26.938]], "sites_fractional": [["Mo", 0.151, 0.6384, 0.0622], ["S", 0.8189, 0.3048, 0.004], ["S", 0.8188, 0.3051, 0.1203], ["Mo", 0.319, 0.9723, 0.0609], ["S", 0.9849, 0.6367, 0.0032], ["S", 0.9846, 0.639, 0.1199], ["Mo", 0.1525, 0.1381, 0.0613], ["S", 0.818, 0.8058, 0.0029], ["S", 0.818, 0.8017, 0.1178], ["Mo", 0.3178, 0.471, 0.0623], ["S", 0.9851, 0.139, 0.0038], ["S", 0.9874, 0.1394, 0.1195], ["Mo", 0.4839, 0.8043, 0.0614], ["S", 0.1508, 0.4721, 0.0052], ["S", 0.1513, 0.4715, 0.1209], ["Mo", 0.4839, 0.3051, 0.0624], ["S", 0.1528, 0.9721, 0.0026], ["S", 0.152, 0.9701, 0.1186], ["Mo", 0.6499, 0.6379, 0.0605], ["S", 0.319, 0.3054, 0.0039], ["S", 0.3169, 0.3039, 0.1208], ["Mo", 0.8185, 0.9722, 0.0618], ["S", 0.4823, 0.6372, 0.003], ["S", 0.4851, 0.6386, 0.1197], ["Mo", 0.6515, 0.1398, 0.062], ["S", 0.3166, 0.8038, 0.0035], ["S", 0.3185, 0.8059, 0.1196], ["Mo", 0.8185, 0.4716, 0.0618], ["S", 0.4859, 0.1416, 0.0041], ["S", 0.484, 0.1381, 0.1202], ["Mo", 0.9858, 0.8042, 0.0605], ["S", 0.6504, 0.4704, 0.0038], ["S", 0.6511, 0.4735, 0.1194], ["Mo", 0.9849, 0.305, 0.0624], ["S", 0.6516, 0.9732, 0.0045], ["S", 0.65, 0.9719, 0.1194], ["Mg", 0.2219, 0.9485, 0.3627], ["Mg", 0.2626, 0.1312, 0.7155], ["O", 0.8558, 0.9591, 0.3187], ["Mg", 0.76, 0.2353, 0.2531], ["Mg", 0.7501, 0.9117, 0.3799], ["O", 0.2547, 0.3416, 0.5251], ["O", 0.9012, 0.71, 0.2494], ["Mg", 0.0885, 0.3851, 0.2674], ["O", 0.6277, 0.6451, 0.6079], ["O", 0.3121, 0.6638, 0.7495], ["Mg", 0.5358, 0.7672, 0.4963], ["Mg", 0.302, 0.037, 0.6166], ["O", 0.334, 0.5927, 0.3409], ["O", 0.509, 0.12, 0.6114], ["O", 0.8294, 0.798, 0.7085], ["Mg", 0.4042, 0.5474, 0.7801], ["Mg", 0.7335, 0.0038, 0.8251], ["Al", 0.2659, 0.4101, 0.3581], ["Mg", 0.4527, 0.7507, 0.3902], ["O", 0.4505, 0.2125, 0.7509], ["Mg", 0.8463, 0.0282, 0.5727], ["O", 0.9164, 0.0476, 0.4186], ["Al", 0.3905, 0.7783, 0.6974], ["Mg", 0.8584, 0.6638, 0.7502], ["O", 0.2122, 0.12, 0.3419], ["O", 0.7779, 0.3273, 0.3179], ["Mg", 0.2038, 0.6752, 0.435], ["Mg", 0.1246, 0.1313, 0.5588], ["O", 0.2368, 0.3777, 0.8017], ["O", 0.6825, 0.9988, 0.6083], ["O", 0.0035, 0.5354, 0.4141], ["Mg", 0.3679, 0.232, 0.3944], ["Mg", 0.0281, 0.1035, 0.3514], ["Mg", 0.9392, 0.6417, 0.4838], ["Mg", 0.8611, 0.5245, 0.28], ["O", 0.0846, 0.3143, 0.3406], ["O", 0.1853, 0.8955, 0.5675], ["O", 0.2618, 0.3406, 0.4185], ["Al", 0.0043, 0.8139, 0.5847], ["O", 0.0061, 0.4642, 0.8113], ["Mg", 0.191, 0.9498, 0.4885], ["O", 0.9246, 0.2371, 0.2317], ["O", 0.7733, 0.508, 0.7041], ["O", 0.1934, 0.3757, 0.8994], ["O", 0.0526, 0.5374, 0.297], ["Mg", 0.1616, 0.539, 0.638], ["O", 0.7704, 0.3732, 0.6187], ["O", 0.8072, 0.254, 0.4094], ["Mg", 0.8586, 0.2735, 0.7869], ["O", 0.0977, 0.7543, 0.8627], ["Mg", 0.332, 0.3555, 0.8615], ["O", 0.0675, 0.0291, 0.4984], ["O", 0.435, 0.1907, 0.2489], ["O", 0.3018, 0.0494, 0.4327], ["Mg", 0.027, 0.1343, 0.2255], ["Mg", 0.0913, 0.1885, 0.7769], ["Mg", 0.8281, 0.7589, 0.3134], ["Al", 0.1195, 0.7812, 0.6819], ["Mg", 0.1373, 0.8668, 0.8029], ["Mg", 0.2322, 0.7022, 0.3194], ["O", 0.9785, 0.7151, 0.6403], ["Mg", 0.3818, 0.3689, 0.5813], ["Mg", 0.6373, 0.3618, 0.3564], ["O", 0.1423, 0.7508, 0.4865], ["O", 0.0137, 0.463, 0.6899], ["O", 0.6787, 0.9032, 0.8904], ["Al", 0.3602, 0.1308, 0.8075], ["Mg", 0.1442, 0.2616, 0.6445], ["O", 0.2587, 0.1848, 0.6111], ["O", 0.2712, 0.8804, 0.289], ["Mg", 0.0913, 0.2018, 0.4573], ["O", 0.8789, 0.6668, 0.5502], ["Mg", 0.5213, 0.598, 0.3184], ["O", 0.734, 0.2338, 0.7123], ["Mg", 0.7503, 0.0854, 0.4556], ["O", 0.7932, 0.5862, 0.8132], ["O", 0.4431, 0.8079, 0.5542], ["Mg", 0.6471, 0.7665, 0.7316], ["Mg", 0.294, 0.8381, 0.8811], ["O", 0.6292, 0.047, 0.2826], ["O", 0.5694, 0.3793, 0.4248], ["Mg", 0.5697, 0.1229, 0.7555], ["O", 0.5165, 0.7451, 0.6741], ["Mg", 0.3077, 0.2428, 0.2832], ["Al", 0.911, 0.3799, 0.4528], ["O", 0.8293, 0.4339, 0.4974], ["Mg", 0.416, 0.8286, 0.7941], ["O", 0.6477, 0.7244, 0.2685], ["Mg", 0.5724, 0.4002, 0.7198], ["O", 0.4476, 0.2547, 0.8547], ["Mg", 0.626, 0.0772, 0.661], ["Mg", 0.1781, 0.4914, 0.8467], ["Mg", 0.679, 0.1375, 0.3526], ["Mg", 0.6521, 0.5901, 0.4238], ["O", 0.2861, 0.458, 0.6327], ["Mg", 0.8987, 0.4924, 0.5672], ["Mg", 0.4502, 0.0488, 0.2891], ["O", 0.3519, 0.9649, 0.8137], ["Mg", 0.5706, 0.793, 0.6051], ["Mg", 0.1028, 0.5687, 0.7507], ["O", 0.2453, 0.7387, 0.6599], ["Mg", 0.3657, 0.4767, 0.4719], ["Mg", 0.9338, 0.571, 0.8497], ["Mg", 0.8849, 0.9029, 0.4695], ["O", 0.4745, 0.9992, 0.9093], ["Mg", 0.9574, 0.3945, 0.3534], ["O", 0.5863, 0.1082, 0.4887], ["O", 0.0679, 0.7331, 0.7451], ["O", 0.3421, 0.6991, 0.855], ["Mg", 0.7763, 0.6511, 0.6535], ["O", 0.9072, 0.1317, 0.7964], ["O", 0.363, 0.6548, 0.4552], ["O", 0.1188, 0.0163, 0.2279], ["O", 0.0119, 0.2111, 0.5883], ["Mg", 0.46, 0.0177, 0.4203], ["O", 0.7359, 0.3894, 0.2263], ["O", 0.83, 0.9533, 0.21], ["O", 0.6141, 0.7122, 0.3796], ["Al", 0.8338, 0.3972, 0.6811], ["O", 0.5014, 0.1454, 0.358], ["O", 0.7347, 0.3956, 0.8906], ["Al", 0.5869, 0.3071, 0.6082], ["O", 0.4123, 0.3963, 0.3331], ["Mg", 0.7765, 0.7517, 0.2156], ["O", 0.9965, 0.3044, 0.4828], ["O", 0.1871, 0.9611, 0.6783], ["O", 0.74, 0.935, 0.5068], ["Mg", 0.6687, 0.585, 0.5444], ["O", 0.9548, 0.9378, 0.6014], ["O", 0.3065, 0.8164, 0.3848], ["O", 0.6102, 0.9633, 0.4007], ["O", 0.563, 0.3708, 0.5509], ["O", 0.4871, 0.9532, 0.7169], ["O", 0.1855, 0.07, 0.7905], ["Mg", 0.4736, 0.5448, 0.6618], ["Mg", 0.562, 0.0196, 0.5546], ["Mg", 0.712, 0.9307, 0.2707], ["Mg", 0.6272, 0.47, 0.8487], ["Mg", 0.0999, 0.3745, 0.5445], ["O", 0.5136, 0.3762, 0.6502], ["Mg", 0.0911, 0.8554, 0.2699], ["Mg", 0.2367, 0.7398, 0.548], ["O", 0.2019, 0.3063, 0.2442], ["O", 0.5922, 0.8208, 0.7945], ["O", 0.8566, 0.72, 0.4414], ["O", 0.5678, 0.6056, 0.4902], ["Mg", 0.5338, 0.7242, 0.8628], ["Mg", 0.9893, 0.9622, 0.6755], ["O", 0.0971, 0.5424, 0.5707], ["O", 0.761, 0.5647, 0.3422], ["Mg", 0.5852, 0.1859, 0.8761], ["Mg", 0.9297, 0.6601, 0.3835], ["O", 0.0253, 0.8181, 0.3418], ["O", 0.4974, 0.5383, 0.8496], ["O", 0.5355, 0.5528, 0.7319], ["Mg", 0.6137, 0.3047, 0.4851], ["O", 0.6684, 0.1511, 0.8179], ["O", 0.1003, 0.1549, 0.7047], ["H", 0.7553, 0.4266, 0.1933], ["H", 0.5214, 0.2674, 0.2357], ["H", 0.216, 0.0661, 0.2176], ["H", 0.7971, 0.9943, 0.1858], ["H", 0.7435, 0.4141, 0.9258], ["H", 0.1849, 0.3856, 0.9342], ["H", 0.7407, 0.9221, 0.9179], ["H", 0.5384, 0.9633, 0.9143]]}, "definitions": "The barrier for holes is the channel's valence edge less the insulator's, and that for electrons is the insulator's conduction edge less the channel's. By our own rule, the glass's valence edge passes over one filled level for every 20 anions, which in oxides usually puts it 0.2 to 0.7 eV under the highest, and with nitrogen can put it further. Its conduction edge passes over up to as many empty levels that are spread over fewer than ten atoms.", "run_times": ["r²SCAN and HSE06 on the channel in our DFT code, 2 runs (3 to 12 atoms): 8 to 30 s each on 16 vCPUs (AMD EPYC, Intel Xeon).", "melt, quench and vibrations of the glass with PET-MAD, 6 runs (131 atoms): 1,140 to 2,102 s each on 4 vCPUs (AMD EPYC, Intel Xeon).", "r²SCAN relaxation of the glass in our DFT code, 6 runs (131 atoms): 103 to 447 s each on 16 vCPUs (AMD EPYC, Intel Xeon).", "levels of the glass in our DFT code, once with HSE06 and twice with dielectric-dependent PBE0, 6 runs (131 atoms): 285 to 595 s each on 16 vCPUs (AMD EPYC).", "melt and quench of the film with PET-MAD, 16 runs (166 atoms): 1,147 to 3,192 s each on 4 vCPUs (AMD EPYC, Intel Xeon).", "relaxation of the sheet on the film with PET-MAD and D3, 16 runs (202 atoms): 374 to 704 s each on 4 vCPUs (AMD EPYC, Intel Xeon).", "r²SCAN+rVV10 relaxation of the stack in our DFT code, 16 runs (202 atoms): 73 to 170 s each on 16 vCPUs (AMD EPYC, Intel Xeon)."]}